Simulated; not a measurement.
{"title": "the dangling bond of (*Ge)(*GeH)₂Ge• taking Cl from CH₃Cl, on Ge(110), with one H on each top Ge atom", "sort": "a dangling bond's halogenation", "process": "chemical etching, by neutral molecules or atoms in a vacuum, with no ions, light or solvent", "equation": "(*Ge)(*GeH)₂Ge• + CH₃Cl(g) → (*Ge)(*GeH)₂GeCl + CH₃(g)", "notation": "A star marks an atom that is bound to the rest of the solid, a dot a dangling bond, and (g) one molecule or atom in the gas.", "surface": "Ge(110), with one H on each top Ge atom. On the reacting Ge atom, H was taken off, which leaves a dangling bond.", "molecules": ["CH₃Cl, chloromethane"], "series": [{"series": "A dangling bond takes a halogen from a molecule (the surface: Ge(110), with one H on each top Ge atom; the site: 1; the atom's end groups: none; the atom's bonds to the solid: 3)", "what_changes": "the etchant", "here": "CH₃Cl"}, {"series": "A dangling bond takes a halogen from a molecule (the etchant: CH₃Cl; the atom's end groups: none; the atom's bonds to the solid: 3)", "what_changes": "the surface and its site", "here": "Ge(110), with one H on each top Ge atom; site 1; (*Ge)(*GeH)₂Ge"}], "method": {"slab": "The slab was cut from the bulk crystal, with 5 atomic layers and an H-capped back. The lowest layer and its H are held. For this record DFT relaxed all but the 24 held atoms of the slab's 83 (Ge₆₀H₂₃), in a periodic cell of 12.00 by 11.31 Å at 90° (1.36 nm²) that is 27.5 Å high. The cell's sides and the held atoms' places were set beforehand, with our DFT code, another plane-wave PAW code.", "dft": "Plane-wave PAW DFT in VASP 6.6.1, with a cutoff of 500 eV, a 2×2 mesh of k-points shifted from Γ by 0.5 and 0.5 of a step, Gaussian smearing of 0.01 eV and a dipole correction. Each gas is one molecule in a box, at the same cutoff. The PAW datasets are VASP's C_GW_new, Cl_h, Ge_GW, Ge_d and H_GW, whose projectors are applied in real space on slabs. Of an element's two, the one with the d shell as valence is for its atoms in the bonds that the search named, those that leave, those bound to N, O or F before the step, and a gas's. Structures were converged on r²SCAN+rVV10's own forces, to 0.045 eV/Å unless a doubt says otherwise, by our optimiser, in which a learned potential only chooses the next point. Each energy is then a single point from a fresh start, with its total moment held at a whole number. Where a closed shell on a slab had orbitals that polarise easily, or a narrow gap, a start with opposed moments was tried too, and a triplet if that won, if the gap was narrow or, in r²SCAN+rVV10, if one atom had filled and empty levels close together. A molecule with a small gap was tried at other total moments. Other methods began from r²SCAN+rVV10's moments, and on a slab kept an open shell's total. The lowest state is given, and that search can miss a lower one. The values in HSE06-D3(BJ), rev-vdW-DF2 and RPBE are such single points on r²SCAN+rVV10's structures, and not those methods' own minima or saddles. RPBE has no dispersion term, so can put a state that dispersion binds, as it does a large adsorbed molecule, far too high. Short launches in RPBE start each run, seed its spins, and print the charges of r²SCAN+rVV10's orbitals, which they then hold still. Their energies and forces, of which VASP can warn, aren't used. HSE06's exact exchange is on VASP's coarser grid (PRECFOCK = Fast), which by an estimate puts about 1% of such cases off by 0.02 to 0.05 eV, or over 10% of a small value.", "search": "Paths were searched with the potential PET-MAD (PET-MAD-S 1.6, learned from r²SCAN without spin), with D3(BJ) added. From 1 choice of reacting atoms it relaxed 112 poses with the bonds half made, tried to climb from 18 of them to saddles, and drove the bonds from 26 other starts, and found 3 paths, repeats included. One of the lowest paths was then tried in DFT. Each saddle has a negative curvature in DFT, and was followed down on both sides. A lower path, or another reaction altogether, may exist. Any barrier between the gas and the path's start wasn't searched for in DFT. Beside those counts, a second search from 40 new starts, with another learned potential, offered DFT one further path. The path that is given came from it. The lowest product was also sought by a second search, from new starts.", "clusters": "A value “on a cluster” is the slab's in HSE06-D3(BJ), plus the named method's less HSE06-D3(BJ)'s on CH12ClGe4, which is cut from each structure around the reacting atoms, with H on its 7 cut bonds. A gas is its own cluster. Those runs are PySCF's, all-electron and scalar-relativistic (X2C), with density fitting and no counterpoise correction. The functionals are in x2c-TZVPPall with added diffuse functions, and the VV10 and rVV10 terms are evaluated on densities that were converged without them. CCSD(T) is on restricted Hartree–Fock orbitals in x2c-TZVPPall, with a frozen core, and without the empty natural orbitals that MP2 and HSE06 hardly fill. MP2 adds those orbitals and the step to x2c-QZVPPall with diffuse functions, without extrapolating. Whatever the cluster leaves out, such as most of a molecule's binding by dispersion, stays the hybrid's. As a test of the cut, the change from r²SCAN+rVV10 to HSE06-D3(BJ) in the barrier differs by 0.01 eV between cluster and slab, or 2% of that value. In six steps of deposition, ωB97M-V's values on a cluster lay a mean 0.07 eV (6%) from its values on the whole slab in our DFT code, mostly binding more, and 0.19 eV (25%) for one adsorption.", "zero_point_terms": "They are harmonic, from the vibrations of 11 atoms at and around the reacting bonds, with all the others held. DFT's are from central differences of 0.03 Å, which soften the turning of an X–H, so that a free H₂'s or HF's reads up to about 200i cm⁻¹. "}, "known_errors": ["For five abstractions of H from silanes and germane by H or Br atoms in the gas, whose measured activation energies are 0.03 to 0.22 eV, r²SCAN+rVV10 and HSE06-D3(BJ) gave no barrier, and CCSD(T) on r²SCAN+rVV10's paths was 67% too low, so all missed our mark. These checks, and any counts of repeated searches, are from calculations in our DFT code, another code. The quickest 26 of 28 steps that were searched afresh in both codes had the same sort of outcome, though in one a search found only a part of the path. Their r²SCAN+rVV10 barriers and other energies differed by a mean 0.018 eV (under 2%), and by at most 0.05 eV but for two reaction energies (0.13 and 0.28 eV), whose searches probably found different products. The other 2 weren't compared.", "In a random 44 steps with a whole barrier, a harder search from another seed moved that by a mean 0.04 eV (3%), and lowered no highest saddle by over 0.05 eV, but in two it found only a barrier 0.3 or 0.5 eV (5 or 48%) higher. Of eight with a partial or stray path, it lowered one by 1.05 eV (75% of those barriers' mean). Of 11 with no barrier, it gave a saddle in one. ", "Energies are electronic ones, extrapolated to no smearing, with no zero-point, thermal or entropy terms and no spin–orbit coupling. They hold for this slab and coverage, and the slab's size wasn't varied for this case."], "doubts": ["Semilocal DFT spreads an unpaired electron too widely, which usually lowers a radical's barriers, and can remove them."], "reacting_bonds": {"mechanism_searched": "The reacting Ge atom takes Cl from the molecule, whose rest leaves as a radical. Its taking H instead wasn't searched, and may be easier.", "site_and_mechanism": "directly", "bonds_to_form": ["Ge49–Cl88"], "bonds_to_break": ["Cl88–C84"]}, "outcome": "One saddle was found on the path.", "values": [{"quantity": "barrier", "definition": "The energy of the saddle less that of the adsorbed complex. The path itself starts 0.03 eV above the latter, and no barrier between those two was calculated.", "eV": {"r²SCAN+rVV10": 0.39, "CCSD(T) on a cluster": 0.7, "HSE06-D3(BJ)": 0.56, "rev-vdW-DF2": 0.42, "RPBE": 0.58, "ωB97M-V on a cluster": 0.76}, "agreement": "The slab's 3 methods with dispersion span 0.17 eV, or 44% of r²SCAN+rVV10's value.", "zero_point_term_to_add_eV": {"r²SCAN+rVV10": -0.08}}, {"quantity": "saddle's energy from the gas", "definition": "The energy of the saddle less that of the reactants apart. It's negative where the saddle lies below the gas's level.", "eV": {"r²SCAN+rVV10": 0.18, "CCSD(T) on a cluster": 0.46, "HSE06-D3(BJ)": 0.3, "rev-vdW-DF2": 0.19, "RPBE": 0.67, "ωB97M-V on a cluster": 0.53}, "agreement": "The slab's 3 methods with dispersion agree on the sign, and span 0.12 eV, or 67% of r²SCAN+rVV10's value. RPBE, without dispersion, has the same sign as r²SCAN+rVV10.", "zero_point_term_to_add_eV": {"r²SCAN+rVV10": -0.07}}, {"quantity": "reverse barrier", "definition": "The energy of the saddle less that of the path's end.", "eV": {"r²SCAN+rVV10": 0.47, "CCSD(T) on a cluster": 0.72, "HSE06-D3(BJ)": 0.52, "rev-vdW-DF2": 0.21, "RPBE": 0.28, "ωB97M-V on a cluster": 0.72}, "agreement": "The slab's 3 methods with dispersion span 0.31 eV, or 66% of r²SCAN+rVV10's value.", "zero_point_term_to_add_eV": {"r²SCAN+rVV10": 0.08}}, {"quantity": "largest rise", "definition": "Each method's own largest rise from one state to a later one, between the reactants and the products, among the states that it calculated. In r²SCAN+rVV10 it's from the adsorbed complex to the saddle.", "eV": {"r²SCAN+rVV10": 0.39, "CCSD(T) on a cluster": 0.7, "HSE06-D3(BJ)": 0.56, "rev-vdW-DF2": 0.42, "RPBE": 0.67, "ωB97M-V on a cluster": 0.76}, "agreement": "The slab's 3 methods with dispersion span 0.17 eV, or 44% of r²SCAN+rVV10's value.", "zero_point_term_to_add_eV": {"r²SCAN+rVV10": -0.08}}, {"quantity": "adsorption energy", "definition": "The energy of the adsorbed complex less that of the reactants apart. It's negative where the gas binds, before it reacts. Only places near the reacting sites were searched.", "eV": {"r²SCAN+rVV10": -0.22, "CCSD(T) on a cluster": -0.23, "HSE06-D3(BJ)": -0.26, "rev-vdW-DF2": -0.23, "RPBE": 0.09, "ωB97M-V on a cluster": -0.23}, "agreement": "The slab's 3 methods with dispersion agree on the sign, and span 0.04 eV, or 18% of r²SCAN+rVV10's value. RPBE, without dispersion, has the opposite sign to r²SCAN+rVV10.", "zero_point_term_to_add_eV": {"r²SCAN+rVV10": 0.01}}, {"quantity": "reaction energy", "definition": "The energy of the products apart less that of the reactants apart. It's negative where the step releases energy. The surface after was relaxed from this path's end, and may not be in its lowest form.", "eV": {"r²SCAN+rVV10": -0.17, "CCSD(T) on a cluster": -0.11, "HSE06-D3(BJ)": -0.07, "rev-vdW-DF2": 0.12, "RPBE": 0.3, "ωB97M-V on a cluster": -0.05}, "agreement": "The slab's 3 methods with dispersion disagree on the sign, and span 0.29 eV, or 171% of r²SCAN+rVV10's value. RPBE, without dispersion, has the opposite sign to r²SCAN+rVV10.", "zero_point_term_to_add_eV": {"r²SCAN+rVV10": -0.18}}, {"quantity": "reaction energy before anything leaves", "definition": "The energy of the path's end less that of the reactants apart.", "eV": {"r²SCAN+rVV10": -0.3, "CCSD(T) on a cluster": -0.26, "HSE06-D3(BJ)": -0.22, "rev-vdW-DF2": -0.02, "RPBE": 0.39, "ωB97M-V on a cluster": -0.19}, "agreement": "The slab's 3 methods with dispersion agree on the sign, and span 0.28 eV, or 93% of r²SCAN+rVV10's value. RPBE, without dispersion, has the opposite sign to r²SCAN+rVV10.", "zero_point_term_to_add_eV": {"r²SCAN+rVV10": -0.15}}, {"quantity": "desorption energy of what leaves", "definition": "The energy of the products apart less that of the path's end. It includes the surface's relaxation afterwards, and no barrier to it was searched for.", "eV": {"r²SCAN+rVV10": 0.13, "CCSD(T) on a cluster": 0.14, "HSE06-D3(BJ)": 0.15, "rev-vdW-DF2": 0.14, "RPBE": -0.08, "ωB97M-V on a cluster": 0.14}, "agreement": "The slab's 3 methods with dispersion agree on the sign, and span 0.02 eV, or 15% of r²SCAN+rVV10's value. RPBE, without dispersion, has the opposite sign to r²SCAN+rVV10.", "zero_point_term_to_add_eV": {"r²SCAN+rVV10": -0.02}}], "rate_constants": {"about": "log₁₀ of rates in s⁻¹ over one saddle at one site, by harmonic transition-state theory. Each takes its method's energies, and r²SCAN+rVV10's quantum vibrations of the atoms that the zero-point terms cover, with those under 50 cm⁻¹ raised to that. The spread is that of the methods with dispersion. It isn't the whole error, since tunnelling, other paths, anharmonic motion and the other atoms' entropy are left out. None is given where a barrier is too low for the theory, or from a molecule that the method binds by under 3kT. They haven't been checked against measurements, and aren't rates of growth or etching.", "tables": [{"of": "From the gas over the saddle. It's for a free site and an ideal gas at 1 Torr, and holds while adsorbed molecules mostly desorb again. None is given where they would mostly fill the site.", "rates": [{"celsius": 25, "log10_per_second": {"r²SCAN+rVV10": 0.7, "CCSD(T) on a cluster": -4.2, "HSE06-D3(BJ)": -1.4, "rev-vdW-DF2": 0.4, "RPBE": -7.6, "ωB97M-V on a cluster": -5.3}, "spread_in_decades": 6.0}, {"celsius": 250, "log10_per_second": {"r²SCAN+rVV10": 2.0, "CCSD(T) on a cluster": -0.8, "HSE06-D3(BJ)": 0.8, "rev-vdW-DF2": 1.8, "RPBE": -2.7, "ωB97M-V on a cluster": -1.4}, "spread_in_decades": 3.4}, {"celsius": 600, "log10_per_second": {"r²SCAN+rVV10": 3.0, "CCSD(T) on a cluster": 1.3, "HSE06-D3(BJ)": 2.2, "rev-vdW-DF2": 2.9, "RPBE": 0.1, "ωB97M-V on a cluster": 0.9}, "spread_in_decades": 2.1}]}, {"of": "From the adsorbed complex over the saddle. The molecule can desorb instead, so this doesn't rank gases by how readily they react.", "rates": [{"celsius": 25, "log10_per_second": {"r²SCAN+rVV10": 6.8, "CCSD(T) on a cluster": 1.7, "HSE06-D3(BJ)": 4.1, "rev-vdW-DF2": 6.3, "RPBE": null, "ωB97M-V on a cluster": 0.7}, "spread_in_decades": 6.1}, {"celsius": 250, "log10_per_second": {"r²SCAN+rVV10": 9.2, "CCSD(T) on a cluster": 6.3, "HSE06-D3(BJ)": 7.7, "rev-vdW-DF2": 9.0, "RPBE": null, "ωB97M-V on a cluster": 5.7}, "spread_in_decades": 3.5}, {"celsius": 600, "log10_per_second": {"r²SCAN+rVV10": null, "CCSD(T) on a cluster": null, "HSE06-D3(BJ)": 9.7, "rev-vdW-DF2": null, "RPBE": null, "ωB97M-V on a cluster": null}}]}, {"of": "Backwards from the path's end over the saddle. The molecule can desorb instead, so this doesn't rank gases by how readily they react.", "rates": [{"celsius": 25, "log10_per_second": {"r²SCAN+rVV10": 2.3, "CCSD(T) on a cluster": -1.9, "HSE06-D3(BJ)": 1.5, "rev-vdW-DF2": 6.7, "RPBE": null, "ωB97M-V on a cluster": -2.0}, "spread_in_decades": 8.7}]}]}, "notes": ["A separate search over sites and conformers found no product of this equation alone that lies more than 0.05 eV below this path's."], "states": {"about": "All of these are r²SCAN+rVV10's, unless a key names another method. An atom's number is its place in the cell, and a bonded neighbour is any atom within about 1.3 times the sum of the covalent radii, which at a saddle can be a mere contact. Energies count from the surface before the step, with any arriving gas far away. An imaginary wavenumber is from DFT's curvature along a direction that the optimiser's model gave, so its size is roughly a lower limit. Stiff vibrations are the harmonic ones above 1300 cm⁻¹, of the atoms around the reacting bonds alone. An atom's moment is that within its Voronoi cell. A slab's gap and edges are those of the whole thin slab at its k-points, surface states and underside included, so they aren't the material's own. Those points omit Γ, so they can overstate even the slab's gap, and serve only to compare states. Where a molecule has no bound empty level, its LUMO is a state of its box. The dipole is the whole cell's, and is positive where its positive end is on top. Bader's charges are left out where their basins were doubtful, and on a slab with covalent bonds between like atoms, where their signs can mislead. Hirshfeld's are on another scale, and are usually several times smaller. ", "in_order": [{"state": "the surface before the step", "is": "a minimum", "stiff_vibrations_per_cm": [2063, 2066], "bonded_neighbours_Å": {"Ge49": "Ge57 2.43, Ge55 2.43, Ge45 2.44"}, "hirshfeld_charges_e": {"Ge49": 0.01}, "moments_muB": {"cell": 1.0, "Ge49": 0.57}, "gap_eV": {"r²SCAN+rVV10": 0.81, "HSE06-D3(BJ)": 1.14}, "band_edges_from_the_vacuum_eV": {"r²SCAN+rVV10": {"highest_filled": -4.88, "lowest_empty": -4.07}, "HSE06-D3(BJ)": {"highest_filled": -5.04, "lowest_empty": -3.9}}, "dipole_e_Å": -0.03}, {"state": "the arriving gas", "is": "a molecule of CH₃Cl", "lengths_Å": {"Cl88–C84": 1.78}, "stiff_vibrations_per_cm": [1367, 1470, 1471, 3061, 3165, 3166], "bonded_neighbours_Å": {"C84": "H85 1.09, H86 1.09, H87 1.09, Cl88 1.78", "Cl88": "C84 1.78"}, "hirshfeld_charges_e": {"C84": -0.07, "Cl88": -0.09}, "homo_lumo_gap_eV": {"r²SCAN+rVV10": 7.01, "HSE06-D3(BJ)": 7.53}}, {"state": "the adsorbed complex", "is": "a minimum off the path, the lowest that was found with the gas whole, which may lie at another site", "energy_eV": -0.22, "lengths_Å": {"Cl88–C84": 1.78, "Cl88–Ge50": 3.76, "H86–Ge49": 3.25}, "stiff_vibrations_per_cm": [1363, 1461, 1462, 2064, 2067, 3046, 3145, 3162], "bonded_neighbours_Å": {"Ge49": "Ge55 2.43, Ge57 2.43, Ge45 2.44", "Ge50": "H73 1.55, Ge58 2.43, Ge56 2.43, Ge46 2.44", "C84": "H85 1.09, H87 1.09, H86 1.09, Cl88 1.78", "H86": "C84 1.09", "Cl88": "C84 1.78"}, "hirshfeld_charges_e": {"Ge49": 0.01, "Ge50": 0.06, "C84": -0.07, "H86": 0.03, "Cl88": -0.04}, "moments_muB": {"cell": 1.0, "Ge49": 0.52}, "gap_eV": {"r²SCAN+rVV10": 0.77, "HSE06-D3(BJ)": 1.1}, "dipole_e_Å": -0.01}, {"state": "the path's start", "is": "a minimum", "energy_eV": -0.19, "lengths_Å": {"Ge49–Cl88": 3.77, "Cl88–C84": 1.78}}, {"state": "the saddle", "is": "a saddle", "energy_eV": 0.18, "lengths_Å": {"Ge49–Cl88": 2.45, "Cl88–C84": 2.13}, "angles_deg": {"C84–Cl88–Ge49": 175}, "imaginary_wavenumber_per_cm": 347, "stiff_vibrations_per_cm": [1414, 1415, 2066, 2069, 3083, 3237, 3246], "bonded_neighbours_Å": {"Ge49": "Ge55 2.43, Ge57 2.43, Ge45 2.45, Cl88 2.45", "C84": "H87 1.08, H85 1.08, H86 1.08, Cl88 2.13", "Cl88": "C84 2.13, Ge49 2.45"}, "hirshfeld_charges_e": {"Ge49": 0.06, "C84": -0.09, "Cl88": -0.08}, "moments_muB": {"cell": 1.0, "C84": 0.38, "Ge49": 0.29}, "gap_eV": {"r²SCAN+rVV10": 1.1, "HSE06-D3(BJ)": 1.38}, "dipole_e_Å": 0.09}, {"state": "the path's end", "is": "a minimum", "energy_eV": -0.3, "lengths_Å": {"Ge49–Cl88": 2.21, "Cl88–C84": 3.66}, "stiff_vibrations_per_cm": [1382, 1388, 2069, 2073, 3094, 3280, 3283], "bonded_neighbours_Å": {"Ge49": "Cl88 2.21, Ge57 2.43, Ge55 2.43, Ge45 2.44", "C84": "H87 1.08, H86 1.08, H85 1.08", "Cl88": "Ge49 2.21"}, "hirshfeld_charges_e": {"Ge49": 0.1, "C84": -0.11, "Cl88": -0.13}, "moments_muB": {"cell": 1.0, "C84": 0.71}, "gap_eV": {"r²SCAN+rVV10": 2.13, "HSE06-D3(BJ)": 2.47}, "dipole_e_Å": -0.17}, {"state": "the surface after the step", "is": "a minimum", "lengths_Å": {"Ge49–Cl88": 2.21}, "stiff_vibrations_per_cm": [2070, 2076], "bonded_neighbours_Å": {"Ge49": "Cl88 2.21, Ge57 2.43, Ge55 2.43, Ge45 2.44", "Cl88": "Ge49 2.21"}, "hirshfeld_charges_e": {"Ge49": 0.1, "Cl88": -0.14}, "gap_eV": {"r²SCAN+rVV10": 2.13, "HSE06-D3(BJ)": 2.47}, "band_edges_from_the_vacuum_eV": {"r²SCAN+rVV10": {"highest_filled": -5.2, "lowest_empty": -3.07}, "HSE06-D3(BJ)": {"highest_filled": -5.38, "lowest_empty": -2.91}}, "dipole_e_Å": -0.18}, {"state": "the leaving gas", "is": "a molecule of CH₃", "stiff_vibrations_per_cm": [1394, 1396, 3105, 3289, 3291], "bonded_neighbours_Å": {"C84": "H87 1.08, H86 1.08, H85 1.08"}, "hirshfeld_charges_e": {"C84": -0.12}, "moments_muB": {"molecule": 1.0, "C84": 0.74}, "homo_lumo_gap_eV": {"r²SCAN+rVV10": 3.83, "HSE06-D3(BJ)": 4.4}}]}, "structures": {"about": "Positions in Å of the reacting groups and the atoms that hold them, with the vacuum along +z. The minima and saddles are r²SCAN+rVV10's. The slab is periodic in its plane, so two bonded atoms may be printed a cell apart.", "the path's start": "Ge45 6.00 0.01 13.26; Ge49 6.00 1.41 15.25; Ge55 4.01 2.80 15.22; Ge57 7.99 2.80 15.22; C84 5.90 -2.33 19.06; H85 5.02 -2.40 19.70; H86 5.83 -3.03 18.24; H87 6.80 -2.51 19.64; Cl88 5.98 -0.68 18.39", "the saddle": "Ge45 6.00 0.00 13.26; Ge49 6.00 1.46 15.22; Ge55 3.99 2.84 15.21; Ge57 8.01 2.83 15.22; C84 5.92 -1.31 18.87; H85 5.07 -0.95 19.44; H86 5.78 -2.26 18.37; H87 6.89 -1.15 19.32; Cl88 5.96 0.05 17.22", "the path's end": "Ge45 6.00 -0.03 13.21; Ge49 6.00 1.48 15.13; Ge55 3.98 2.83 15.21; Ge57 8.03 2.83 15.21; C84 6.63 -2.90 18.72; H85 5.66 -2.65 18.31; H86 6.92 -3.94 18.83; H87 7.31 -2.12 19.03; Cl88 6.01 0.24 16.95"}, "run_times": ["search for the step's paths with the learned potential PET-MAD and D3(BJ) (88 atoms): 3,308 s on 16 vCPUs (Intel Xeon).", "starts for a second search with the learned potential PET-MAD and D3(BJ) (88 atoms): 213 s on 8 vCPUs (Intel Xeon).", "searches for saddles and their ends with a learned potential, and not DFT (88 atoms): 51 s on one shared H100.", "single points on a second search's paths with the learned potential PET-MAD and D3(BJ) (88 atoms): 60 s on 4 vCPUs (AMD EPYC).", "search for the lowest product with the learned potential PET-MAD and D3(BJ) (88 atoms): 143 s on 16 vCPUs (AMD EPYC).", "first guesses at the step's saddles with the learned potential PET-MAD and D3(BJ) (88 atoms): 288 s on 16 vCPUs (AMD EPYC).", "relaxations with a learned potential, and not DFT (84 atoms): 13 s on one shared H100.", "checks of the proposed structures with the learned potential PET-MAD and D3(BJ) (88 atoms): 39 s on 8 vCPUs (Intel Xeon).", "single points of a molecule or a capped cluster in HSE06-D3(BJ), ωB97M-V, r²SCAN+rVV10, in a triple-zeta basis, in PySCF, 7 runs (4 to 18 atoms): 18 to 484 s each on 8 vCPUs (AMD EPYC, Intel Xeon).", "CCSD(T) of a molecule or a capped cluster in a triple-zeta basis, with MP2 in a quadruple-zeta one, in PySCF, 2 runs (13 to 14 atoms): 547 to 1,301 s each on 16 vCPUs (AMD EPYC).", "CCSD(T) of a molecule or a capped cluster in a triple-zeta basis, with MP2 in a quadruple-zeta one, in PySCF, 2 runs (4 to 5 atoms): 11 to 16 s each on 8 vCPUs (Intel Xeon).", "CCSD(T) of a molecule or a capped cluster in a triple-zeta basis, with MP2 in a quadruple-zeta one, in PySCF, 3 runs (18 atoms): 4,343 to 6,955 s each on 32 vCPUs (AMD EPYC, Intel Xeon)."]}